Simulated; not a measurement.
{"material": "AgMg(110) on MoSi-ended Mo₃Si(001) (A15 structure)", "family": "metal films on silicides and a germanide", "design": {"metal": "AgMg(110)", "substrate": "Mo3Si(001):MoSi"}, "interface": "AgMg(110) on MoSi-ended Mo₃Si(001) (A15 structure)", "metal_structure": "caesium chloride", "model": "A clean film on a clean face, at 0 K. It is strained to a common cell with at least six of its atoms to a layer, and never to a smaller one or a multiple of that, even where the two lattices match, so it usually meets the face at many different sites. The work of adhesion is the work to part them, or twice the metal's surface energy if that is less. The contact angle follows from it by the Young–Dupré equation.", "method": "r²SCAN+rVV10 with PAW at 450 eV, in the DFT code. The learned potential PET-MAD searched for the face's reconstruction and the film's placing, and DFT relaxed the lowest that it found, with the ceramic's lower half held and the film's outer layers rigid. There is no dipole correction. Each material's crystal and surface energy, and an insulator's band edges, were calculated once beforehand, and aren't among this design's timed runs.", "check_against_measurements": {"summary": "No measurement of wetting was found for these crystals, so the values are unchecked. On insulating oxides and halides, the same method's changes were 0.73 J/m² off, against 0.84 for predicting none.", "properties": {}}, "warnings": ["This face's ending names its highest atoms, or an ionic crystal's highest cation, which needn't make up its whole outer plane.", "The film is perfectly ordered, and none of its elements is let gather at a face. Its contact angle is only formal."], "work_of_adhesion_J_per_m2": 2.18, "work_to_part_J_per_m2": 2.56, "work_to_part_before_sides_relax_J_per_m2": 2.71, "work_to_part_by_PET_MAD_J_per_m2": 2.33, "given_back_as_sides_relax_J_per_m2": {"film": 0.08, "ceramic": 0.06}, "contact_angle_degrees": 0, "metal_surface_energy_J_per_m2": 1.09, "ceramic_surface_energy_mean_of_both_faces_J_per_m2": 3.13, "first_layer_above_highest_ceramic_atom_angstrom": 2.36, "first_layer_to_nearest_ceramic_atom": {"Ag–Mo": {"least_angstrom": 2.86, "mean_angstrom": 3.01, "film_atoms": 3, "film_atoms_near_the_least": 3, "near_means_within_angstrom": 0.35}, "Ag–Si": {"least_angstrom": 2.61, "mean_angstrom": 2.91, "film_atoms": 3, "film_atoms_near_the_least": 2, "near_means_within_angstrom": 0.35}, "Mg–Mo": {"least_angstrom": 2.89, "mean_angstrom": 2.97, "film_atoms": 3, "film_atoms_near_the_least": 3, "near_means_within_angstrom": 0.35}, "Mg–Si": {"least_angstrom": 3.29, "mean_angstrom": 3.64, "film_atoms": 3, "film_atoms_near_the_least": 2, "near_means_within_angstrom": 0.35}}, "in_the_top_angstrom_of_a_cell_of_the_bare_face": "1 Si and 2 Mo", "area_angstrom2": 47.5, "film_principal_strains": [0.0483, -0.0116], "angle_as_laid_between_film_shortest_in_plane_bond_and_face_shortest_repeat_degrees": 33.7, "k_mesh": [5, 3, 1], "crystals": ["Mo₃Si is indexed in Pm-3n, with a = 4.874 Å, as DFT relaxed it. It started from the Crystallography Open Database's entry 1539541, which PET-MAD relaxed first.", "AgMg is indexed in Pm-3m, with a = 3.288 Å, as DFT relaxed it. It started from the Crystallography Open Database's entry 1509456, which PET-MAD relaxed first."], "structure_relaxed_by_PET_MAD": {"cell_angstrom": [[4.874, 0.0, 0.0], [0.0, 9.748, 0.0], [0.0, 0.0, 28.682]], "elements": ["Mo", "Mo", "Mo", "Mo", "Si", "Si", "Mo", "Mo", "Mo", "Mo", "Mo", "Mo", "Si", "Si", "Mo", "Mo", "Mo", "Mo", "Mo", "Mo", "Si", "Si", "Mo", "Mo", "Mo", "Mo", "Mo", "Mo", "Si", "Si", "Mo", "Mo", "Mg", "Mg", "Mg", "Ag", "Ag", "Ag", "Mg", "Mg", "Mg", "Ag", "Ag", "Ag", "Mg", "Mg", "Mg", "Ag", "Ag", "Ag", "Mg", "Mg", "Mg", "Ag", "Ag", "Ag"], "positions_angstrom": [[1.218, -0.0, 13.822], [1.224, 4.869, 13.739], [3.657, 9.745, 13.823], [3.648, 4.869, 13.738], [2.435, 7.292, 13.82], [2.436, 2.451, 13.829], [4.874, 7.311, 12.826], [4.874, 2.433, 12.821], [2.438, 6.091, 11.414], [2.438, 1.215, 11.445], [2.437, 8.528, 11.446], [2.437, 3.651, 11.414], [4.875, -0.002, 11.454], [4.874, 4.874, 11.408], [0.001, 7.317, 10.328], [0.002, 2.428, 10.326], [1.218, 0.0, 9.016], [1.218, 4.874, 9.016], [3.656, 0.0, 9.016], [3.656, 4.874, 9.016], [2.437, 7.311, 9.016], [2.437, 2.437, 9.016], [4.874, 7.311, 7.788], [4.874, 2.437, 7.788], [2.437, 6.087, 6.641], [2.437, 1.213, 6.641], [2.437, 8.535, 6.641], [2.437, 3.661, 6.641], [4.874, 9.748, 6.46], [4.874, 4.874, 6.46], [0.002, 7.31, 5.5], [0.002, 2.436, 5.5], [4.876, 3.089, 15.827], [4.871, 6.591, 15.853], [4.876, 9.712, 16.462], [2.432, 4.819, 16.352], [2.437, 8.242, 16.271], [2.438, 11.191, 16.277], [2.436, 3.205, 18.549], [2.432, 6.459, 18.539], [2.438, 9.709, 18.635], [4.872, 4.83, 18.27], [4.862, 7.909, 18.449], [4.869, 11.509, 18.446], [4.908, 3.208, 20.857], [4.908, 6.458, 20.857], [4.908, 9.707, 20.857], [2.471, 4.833, 20.857], [2.471, 8.083, 20.857], [2.471, 11.332, 20.857], [2.471, 3.208, 23.182], [2.471, 6.458, 23.182], [2.471, 9.707, 23.182], [4.908, 4.833, 23.182], [4.908, 8.083, 23.182], [4.908, 11.332, 23.182]]}, "structure_relaxed_by_DFT": {"cell_angstrom": [[4.874, 0.0, 0.0], [0.0, 9.748, 0.0], [0.0, 0.0, 28.682]], "elements": ["Mo", "Mo", "Mo", "Mo", "Si", "Si", "Mo", "Mo", "Mo", "Mo", "Mo", "Mo", "Si", "Si", "Mo", "Mo", "Mo", "Mo", "Mo", "Mo", "Si", "Si", "Mo", "Mo", "Mo", "Mo", "Mo", "Mo", "Si", "Si", "Mo", "Mo", "Mg", "Mg", "Mg", "Ag", "Ag", "Ag", "Mg", "Mg", "Mg", "Ag", "Ag", "Ag", "Mg", "Mg", "Mg", "Ag", "Ag", "Ag", "Mg", "Mg", "Mg", "Ag", "Ag", "Ag"], "positions_angstrom": [[1.217, -0.004, 13.788], [1.233, 4.867, 13.734], [3.659, 9.745, 13.788], [3.645, 4.867, 13.734], [2.438, 7.293, 13.773], [2.438, 2.444, 13.776], [4.875, 7.305, 12.815], [4.875, 2.435, 12.812], [2.438, 6.095, 11.414], [2.437, 1.217, 11.434], [2.438, 8.526, 11.433], [2.438, 3.647, 11.414], [4.874, -0.003, 11.432], [4.875, 4.872, 11.403], [0.0, 7.312, 10.341], [-0.0, 2.433, 10.339], [1.218, 0.0, 9.016], [1.218, 4.874, 9.016], [3.656, 0.0, 9.016], [3.656, 4.874, 9.016], [2.437, 7.311, 9.016], [2.437, 2.437, 9.016], [4.874, 7.311, 7.788], [4.874, 2.437, 7.788], [2.437, 6.087, 6.641], [2.437, 1.213, 6.641], [2.437, 8.535, 6.641], [2.437, 3.661, 6.641], [4.874, 9.748, 6.46], [4.874, 4.874, 6.46], [0.002, 7.31, 5.5], [0.002, 2.436, 5.5], [4.877, 3.134, 15.872], [4.877, 6.547, 15.896], [4.877, 9.717, 16.411], [2.442, 4.843, 16.324], [2.44, 8.243, 16.204], [2.439, 11.201, 16.207], [2.449, 3.202, 18.506], [2.449, 6.48, 18.505], [2.448, 9.716, 18.594], [4.884, 4.836, 18.298], [4.885, 7.954, 18.449], [4.885, 11.48, 18.445], [4.9, 3.214, 20.833], [4.9, 6.463, 20.833], [4.9, 9.712, 20.833], [2.463, 4.838, 20.834], [2.463, 8.088, 20.834], [2.463, 11.337, 20.834], [2.463, 3.214, 23.158], [2.463, 6.463, 23.158], [2.463, 9.712, 23.158], [4.9, 4.838, 23.158], [4.9, 8.088, 23.158], [4.9, 11.337, 23.158]]}, "work_of_adhesion_is_capped": "The calculated work to part is larger than the metal's own work of cohesion, so the work of adhesion is the latter. The work to part is the interface's, and a margin of under about 0.1 J/m² doesn't settle which would break first.", "run_times": ["search of a film's placings with PET-MAD (56 atoms): 57 s on 16 vCPUs (AMD EPYC).", "r²SCAN+rVV10 relaxation of a slab, 5 runs (24 to 56 atoms): 38 to 149 s each on 16 vCPUs (AMD EPYC, Intel Xeon)."]}